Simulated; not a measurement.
{"series": "Wet etching of GeH₂F–SiH₃, with 3 further water molecules", "what_changes": "the etchant", "about": "These values are gathered from the members' own records, and the series may have further members that aren't given here. A pair of members is compared in the methods that have both. The methods disagree on it if two put it in opposite orders, each by more than any stated margin, and it's otherwise too close to tell if one is within that margin. Signs are counted likewise. A percentage is null where the mean size is within the margin. Agreement between methods doesn't show that they're right.", "quantities": [{"quantity": "the free-energy barrier at 25 °C, in kJ/mol, as the largest rise from the separate reactants, their complex or an intermediate", "methods_and_checks": ["Each cluster is a free molecule, whose name gives the bond that breaks after a dash, or as atoms 1 and 2 of its SMILES, and one step's rate isn't a film's etch rate. The functionals' values are def2-TZVPD single points by PySCF 2.15.1, in SMD water unless another continuum is named, on B3LYP-D4's structures, which a learned potential proposed, and with B3LYP-D4's vibrations. Any CCSD(T) is Psi4 1.11's DLPNO, with MP2's correction to the basis limit and ωB97M-V's solvation. The separate reactants are the cluster alone, and the etchant with its waters, each at 1 mol/L but for water, which is pure. Every method's barrier is along the path whose top is the lowest found by ωB97M-V, though it may start from a minimum beside that path, and every method's highest free energy is on that same path, which needn't be the lowest by the other methods. These calculations missed their check against measurements. ωB97M-V's barriers are 13 kJ/mol (17%) off on average for molecules in water, and order 49 of 53 clearly different pairs rightly, but its differences are about as far off as the measured ones are large. Against films' etch rates it's 27 kJ/mol (30%) off for Si, Ge and their compounds, and 44 (54%) too low for metals' oxides. It orders only 24 of 35 clear pairs of films rightly, and wrongly makes nitride faster than silica in dilute HF, and Ge slower than Si in H₂O₂.", {"for": ["OH⁻"], "about": "Water's own path also runs in such a bath, so a barrier above water's doesn't mean that this etchant slows the step."}, {"for": ["H₂O₂, as an oxidant", "HO₂⁻, as an oxidant", "peracetic acid, as an oxidant"], "about": "In our oxidations by peroxides, ωB97M-V is on average 14 kJ/mol (about 12% of the barrier) above CCSD(T) at 100 highest saddles whose O–O is over 1.7 Å, by up to 49, but on average level with it at 292 shorter ones. So a barrier with a long O–O is probably too high, and its choice between two mechanisms with unlike O–O lengths is unreliable."}, {"for": ["H₂O₂, as an oxidant", "HO₂⁻, as an oxidant", "peracetic acid, as an oxidant"], "about": "The products' complex is the lowest oxidised form that was found, which may lie further steps beyond the last saddle."}], "members": [{"member": "water", "note": "Direct.", "ωB97M-V": 166.1, "PBE0-D3(BJ)": 156.6, "r²SCAN-D4": 153.2, "LC-ωPBE-D3(BJ)": 171.5, "CCSD(T)": 182.7, "ωB97M-V in C-PCM": 178.7}, {"member": "OH⁻", "note": "Associative.", "ωB97M-V": 92.9, "PBE0-D3(BJ)": 89.6, "r²SCAN-D4": 93.7, "LC-ωPBE-D3(BJ)": 106.3, "CCSD(T)": 101.9, "ωB97M-V in C-PCM": 91.7}, {"member": "HF", "note": "Direct.", "ωB97M-V": 159.3, "PBE0-D3(BJ)": 157.1, "r²SCAN-D4": 151.6, "LC-ωPBE-D3(BJ)": 169.3, "CCSD(T)": 174.3, "ωB97M-V in C-PCM": 174.3}, {"member": "F⁻", "note": "Direct.", "ωB97M-V": 144.5, "PBE0-D3(BJ)": 148.7, "r²SCAN-D4": 143.6, "LC-ωPBE-D3(BJ)": 164.5, "CCSD(T)": 159.5, "ωB97M-V in C-PCM": 134.1}, {"member": "HF₂⁻", "note": "Associative. Its record lists a doubt.", "ωB97M-V": 160.0, "PBE0-D3(BJ)": 159.4, "r²SCAN-D4": 152.9, "LC-ωPBE-D3(BJ)": 178.1, "CCSD(T)": 175.4, "ωB97M-V in C-PCM": 160.8}, {"member": "H₂O₂, as an oxidant", "note": "Oxidation in several steps. Its record lists a doubt.", "ωB97M-V": 108.6, "PBE0-D3(BJ)": 100.6, "r²SCAN-D4": 76.5, "LC-ωPBE-D3(BJ)": 123.5, "CCSD(T)": 116.2, "ωB97M-V in C-PCM": 111.5}, {"member": "HO₂⁻, as an oxidant", "note": "Oxidation in several steps. Its record lists a doubt.", "ωB97M-V": 37.8, "r²SCAN-D4": 39.9, "LC-ωPBE-D3(BJ)": 67.5, "CCSD(T)": 39.2, "ωB97M-V in C-PCM": 36.4}, {"member": "peracetic acid, as an oxidant", "note": "Oxidation in several steps.", "ωB97M-V": 91.7, "PBE0-D3(BJ)": 83.9, "r²SCAN-D4": 77.4, "LC-ωPBE-D3(BJ)": 112.2, "ωB97M-V in C-PCM": 95.3}]}, {"quantity": "the path's highest free energy above the separate reactants at 25 °C, in kJ/mol", "methods_and_checks": ["Each cluster is a free molecule, whose name gives the bond that breaks after a dash, or as atoms 1 and 2 of its SMILES, and one step's rate isn't a film's etch rate. The functionals' values are def2-TZVPD single points by PySCF 2.15.1, in SMD water unless another continuum is named, on B3LYP-D4's structures, which a learned potential proposed, and with B3LYP-D4's vibrations. Any CCSD(T) is Psi4 1.11's DLPNO, with MP2's correction to the basis limit and ωB97M-V's solvation. The separate reactants are the cluster alone, and the etchant with its waters, each at 1 mol/L but for water, which is pure. Every method's barrier is along the path whose top is the lowest found by ωB97M-V, though it may start from a minimum beside that path, and every method's highest free energy is on that same path, which needn't be the lowest by the other methods. These calculations missed their check against measurements. ωB97M-V's barriers are 13 kJ/mol (17%) off on average for molecules in water, and order 49 of 53 clearly different pairs rightly, but its differences are about as far off as the measured ones are large. Against films' etch rates it's 27 kJ/mol (30%) off for Si, Ge and their compounds, and 44 (54%) too low for metals' oxides. It orders only 24 of 35 clear pairs of films rightly, and wrongly makes nitride faster than silica in dilute HF, and Ge slower than Si in H₂O₂.", {"for": ["OH⁻"], "about": "Water's own path also runs in such a bath, so a barrier above water's doesn't mean that this etchant slows the step."}, {"for": ["H₂O₂, as an oxidant", "HO₂⁻, as an oxidant", "peracetic acid, as an oxidant"], "about": "In our oxidations by peroxides, ωB97M-V is on average 14 kJ/mol (about 12% of the barrier) above CCSD(T) at 100 highest saddles whose O–O is over 1.7 Å, by up to 49, but on average level with it at 292 shorter ones. So a barrier with a long O–O is probably too high, and its choice between two mechanisms with unlike O–O lengths is unreliable."}, {"for": ["H₂O₂, as an oxidant", "HO₂⁻, as an oxidant", "peracetic acid, as an oxidant"], "about": "The products' complex is the lowest oxidised form that was found, which may lie further steps beyond the last saddle."}], "members": [{"member": "water", "ωB97M-V": 166.1, "PBE0-D3(BJ)": 156.6, "r²SCAN-D4": 153.2, "LC-ωPBE-D3(BJ)": 171.5, "CCSD(T)": 182.7, "ωB97M-V in C-PCM": 178.7}, {"member": "OH⁻", "ωB97M-V": 83.1, "PBE0-D3(BJ)": 86.5, "r²SCAN-D4": 85.1, "LC-ωPBE-D3(BJ)": 101.7, "CCSD(T)": 99.5, "ωB97M-V in C-PCM": 75.2}, {"member": "HF", "ωB97M-V": 159.3, "PBE0-D3(BJ)": 157.1, "r²SCAN-D4": 151.6, "LC-ωPBE-D3(BJ)": 169.3, "CCSD(T)": 174.3, "ωB97M-V in C-PCM": 174.3}, {"member": "F⁻", "ωB97M-V": 144.5, "PBE0-D3(BJ)": 148.7, "r²SCAN-D4": 143.6, "LC-ωPBE-D3(BJ)": 164.5, "CCSD(T)": 159.5, "ωB97M-V in C-PCM": 134.1}, {"member": "HF₂⁻", "ωB97M-V": 160.0, "PBE0-D3(BJ)": 159.4, "r²SCAN-D4": 152.9, "LC-ωPBE-D3(BJ)": 178.1, "CCSD(T)": 175.4, "ωB97M-V in C-PCM": 160.8}, {"member": "H₂O₂, as an oxidant", "ωB97M-V": 108.6, "PBE0-D3(BJ)": 100.6, "r²SCAN-D4": 76.5, "LC-ωPBE-D3(BJ)": 123.5, "CCSD(T)": 116.2, "ωB97M-V in C-PCM": 111.5}, {"member": "HO₂⁻, as an oxidant", "ωB97M-V": 33.3, "r²SCAN-D4": 34.4, "LC-ωPBE-D3(BJ)": 67.5, "CCSD(T)": 39.2, "ωB97M-V in C-PCM": 23.3}, {"member": "peracetic acid, as an oxidant", "ωB97M-V": 91.7, "PBE0-D3(BJ)": 83.9, "r²SCAN-D4": 77.4, "LC-ωPBE-D3(BJ)": 112.2, "ωB97M-V in C-PCM": 95.3}]}, {"quantity": "the free energy of the whole reaction with the neutral reagent, between separate molecules with no explicit water at 25 °C, in kJ/mol", "methods_and_checks": ["Each cluster is a free molecule, whose name gives the bond that breaks after a dash, or as atoms 1 and 2 of its SMILES, and one step's rate isn't a film's etch rate. The functionals' values are def2-TZVPD single points by PySCF 2.15.1, in SMD water unless another continuum is named, on B3LYP-D4's structures, which a learned potential proposed, and with B3LYP-D4's vibrations. Any CCSD(T) is Psi4 1.11's DLPNO, with MP2's correction to the basis limit and ωB97M-V's solvation. The separate reactants are the cluster alone, and the etchant with its waters, each at 1 mol/L but for water, which is pure.", "Against eight measured equilibria, ωB97M-V's net reactions are 28 kJ/mol (109%) too favourable for the four in which HF replaces a borate's OH, and 6 (47%) off on average for the rest.", {"for": ["HF"], "about": "Against the NBS tables (Wagman et al., J. Phys. Chem. Ref. Data 11, Suppl. 2, 1982), ωB97M-V in SMD hydrates a lone HF 14 kJ/mol (43%) too weakly, and a water 4 kJ/mol (16%) too strongly, which by itself makes the side with HF too high."}], "members": [{"member": "water", "ωB97M-V": -36.2, "PBE0-D3(BJ)": -22.0, "r²SCAN-D4": -33.3, "LC-ωPBE-D3(BJ)": -28.7, "CCSD(T)": -31.4, "ωB97M-V in C-PCM": -35.1}, {"member": "HF", "ωB97M-V": -60.2, "PBE0-D3(BJ)": -44.1, "r²SCAN-D4": -58.2, "LC-ωPBE-D3(BJ)": -52.1, "CCSD(T)": -51.7, "ωB97M-V in C-PCM": -54.0}, {"member": "H₂O₂, as an oxidant", "ωB97M-V": -446.7, "PBE0-D3(BJ)": -426.1, "r²SCAN-D4": -438.1, "LC-ωPBE-D3(BJ)": -440.6, "CCSD(T)": -455.6, "ωB97M-V in C-PCM": -444.1}, {"member": "peracetic acid, as an oxidant", "ωB97M-V": -450.1, "PBE0-D3(BJ)": -427.1, "r²SCAN-D4": -432.0, "LC-ωPBE-D3(BJ)": -445.0, "CCSD(T)": -456.2, "ωB97M-V in C-PCM": -445.5}], "agreement": {"margin": 4.0, "all methods": {"on_each_member's_sign": {"agree": 4, "disagree": 0}, "on_each_pair's_order": {"agree": 5, "disagree": 1}}, "PBE0-D3(BJ) against ωB97M-V": {"on_each_member's_sign": {"agree": 4, "disagree": 0}, "on_each_pair's_order": {"agree": 5, "disagree": 0, "too_close_to_tell": 1}, "mean_difference": 18.5, "mean_absolute_difference_as_percent_of_the_mean_size": 7.4, "mean_absolute_difference_in_changes_between_members_as_percent_of_their_mean_size": 1.9}, "r²SCAN-D4 against ωB97M-V": {"on_each_member's_sign": {"agree": 4, "disagree": 0}, "on_each_pair's_order": {"agree": 5, "disagree": 0, "too_close_to_tell": 1}, "mean_difference": 7.9, "mean_absolute_difference_as_percent_of_the_mean_size": 3.2, "mean_absolute_difference_in_changes_between_members_as_percent_of_their_mean_size": 3.3}, "LC-ωPBE-D3(BJ) against ωB97M-V": {"on_each_member's_sign": {"agree": 4, "disagree": 0}, "on_each_pair's_order": {"agree": 5, "disagree": 0, "too_close_to_tell": 1}, "mean_difference": 6.7, "mean_absolute_difference_as_percent_of_the_mean_size": 2.7, "mean_absolute_difference_in_changes_between_members_as_percent_of_their_mean_size": 0.6}, "CCSD(T) against ωB97M-V": {"on_each_member's_sign": {"agree": 4, "disagree": 0}, "on_each_pair's_order": {"agree": 5, "disagree": 0, "too_close_to_tell": 1}, "mean_difference": -0.425, "mean_absolute_difference_as_percent_of_the_mean_size": 2.8, "mean_absolute_difference_in_changes_between_members_as_percent_of_their_mean_size": 3.9}, "ωB97M-V in C-PCM against ωB97M-V": {"on_each_member's_sign": {"agree": 4, "disagree": 0}, "on_each_pair's_order": {"agree": 5, "disagree": 0, "too_close_to_tell": 1}, "mean_difference": 3.62, "mean_absolute_difference_as_percent_of_the_mean_size": 1.5, "mean_absolute_difference_in_changes_between_members_as_percent_of_their_mean_size": 1.1}}}]}